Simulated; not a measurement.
{"formula": "MgFe2O4", "space_group": "Imma", "property": "the elastic constants, and the bulk, shear and Young's moduli", "method": {"name": "small strains, starting from the crystal as relaxed in r²SCAN", "program": "our DFT code", "run_in": "r²SCAN", "as_run": ["Our DFT code strained the relaxed crystal, in r²SCAN."], "by_quantity": ["elastic constant C₁₁, elastic constant C₁₂, elastic constant C₁₃, elastic constant C₃₃, elastic constant C₄₄, elastic constant C₆₆: r²SCAN; in the model cell's axes, which needn't be the real crystal's"], "in_general": "The cell is strained slightly along each independent direction, its atoms are relaxed, and the elastic constants are read from the stresses, in the ground state's own method and magnetic order. The moduli are Hill's means for a dense polycrystal at 0 K. They say how a perfect crystal gives at first, and nothing of when it yields or breaks. Our DFT code, VASP or ABINIT gives the forces and stresses, and our own scripts fit the constants to them. Outside our DFT code they also relax the atoms, and they correct VASP's stress for its cutoff.", "caveats": ["The real crystal is a cubic spinel that is mostly inverse, with Mg and Fe mixed on the octahedral sites. This is an ordered model of the wholly inverse one, in Imma, whose a and b axes lie at 45° to the cube's."]}, "notes": ["Our DFT code strained the relaxed crystal, in r²SCAN."], "structure": {"cell": {"a": 5.892, "b": 5.925, "c": 8.328}, "sites": [["Mg", "4a", 0, 0, 0], ["Fe", "4c", 0.25, 0.25, 0.25], ["Fe", "4e", 0, 0.25, 0.6203], ["O", "8h", 0, 0.0125, 0.2493], ["O", "8i", 0.2415, 0.25, 0.0126]], "relaxed_in": "r²SCAN", "starting_structure": "a guess, made by putting its elements into the structure of NiFe2O4 from the Materials Project"}, "values": {"bulk_modulus_in_GPa": 183, "shear_modulus_in_GPa": 82, "Young's_modulus_in_GPa": 215}, "notes_on_the_results": {"notes": ["Elastic constants in GPa (atoms relaxed under strains of about 1%, x along a and y in the plane of a and b): C₁₁ = 301, C₁₂ = 107, C₁₃ = 134, C₂₂ = 300, C₂₃ = 147, C₃₃ = 270, C₄₄ = 98.2, C₅₅ = 98.9, C₆₆ = 62.9.", "A polycrystal, by Hill's mean: bulk modulus 183 GPa, shear modulus 82.4 GPa, Young's modulus 215 GPa, Poisson's ratio 0.30."]}, "run_times": {"this_calculation": ["Our DFT code, r²SCAN relaxation in a fixed cell for the elastic constants, 7 runs (14 atoms, 7×7×7 k-mesh, spin-polarised): from 10 s (1 step) to 89 s (3 steps) on 16 vCPUs, summing to 5.1 min."]}}